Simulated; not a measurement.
{"material": "amorphous Ge₂₈S₇₂", "family": "selector and phase-change alloys", "design": {"base": "S", "second": "Ge", "second_percent": 28, "third": null, "third_percent": 0, "fourth": null, "fourth_percent": 0}, "nominal_atomic_percent": {"Ge": 28.0, "S": 72.0}, "method": "One cell of this glass, which learned potentials quenched from the melt and DFT then relaxed. One cell's values scatter about the glass's. The melts were cooled under a load, which was chosen to bring six trial glasses near their measured densities. So fast a quench leaves more disorder than a real glass has, and the composition may really crystallise or unmix. VASP then calculated the cells in r²SCAN+rVV10 at one k-point, without spin. A cell counts as relaxed if no force is over 0.15 eV/Å. A learned potential proposes how the ions follow a strain or a field, and directions in which it slides are pinned. That can leave one cell's modulus a fifth too high. The moduli are Voigt's averages, an upper bound. Neighbours are counted within 0.4 Å of the sum of their covalent radii but not across four-membered rings, and their means are over the atoms. The mean bond length averages each kind of bond's median. The formation energy is from the elements' crystals and molecules, whose runs had their own cutoff and k-meshes, with no correction. The electrons' responses are plain r²SCAN's. The spectrum is of independent electrons on a finer mesh, with the empty bands raised by HSE06's shift. Tauc's line is fitted where α is 100,000 to 400,000 per cm. The index is at 1550 nm, from that spectrum alone. The index leaves out the defects' absorption, below the Tauc gap or under 0.25 eV in r²SCAN. A nearly gapless cell's index can be a fifth from the others'.", "check_against_measurements": {"summary": "Against measurements on chalcogenide films and glasses, this method's mean error, and its root-mean-square error in a change, were: density 3% low and 4% (32 cases, and 1 with no value); Young's modulus 14% low and 20% (32 cases); index 7% high and 11% (18 cases); dielectric constant κ 4% high and 24% (8 cases, and 2 with no value); Tauc gap 22% low and 29% (27 cases). Over amorphous materials of all sorts, they were 1% high and 2% for 50 bond lengths, and 1% high and 13% for 53 coordination numbers. Between like materials the Tauc gap did no better than predicting no change. There were too few cases to judge dielectric constant κ. No formation energy or thermal conductivity was compared.", "properties": {"density": {"bar": "met", "least_change_taken_as_resolved": "10%"}, "Young's modulus": {"bar": "missed, with an error in a change of 20%, against a bar of 13% and 44% for predicting no change", "least_change_taken_as_resolved": "22%"}, "refractive index": {"bar": "missed, with an error in a change of 11%, against a bar of 3.5% and 22% for predicting no change", "least_change_taken_as_resolved": "13%"}, "mean bond length": {"bar": "missed, with an error in a change of 2.7% among films, against a bar of 2% and 22% for predicting no change", "least_change_taken_as_resolved": "4%"}, "mean coordination number": {"bar": "missed, with an error in a change of 13% (15% among films), against a bar of 10% and 69% for predicting no change", "least_change_taken_as_resolved": "17%"}}, "failed": {"Tauc gap, between like materials": "an error in a change of 29%, against a bar of 9% and 24% for predicting no change"}}, "atoms_in_the_cell": {"Ge": 28, "S": 72}, "density_g_per_cm3": 2.516, "youngs_modulus_gpa": 10.388, "mean_coordination": 2.56, "mean_bond_length_angstrom": 2.214, "formation_energy_ev_per_atom": -0.233, "static_dielectric_constant": 5.458, "refractive_index": 2.021, "tauc_gap_ev": 2.387, "bulk_modulus_gpa": 7.938, "shear_modulus_gpa": 4.052, "electronic_dielectric_constant": 4.131, "hse06_gap_between_levels_at_gamma_ev": 2.847, "failures": [], "structure_from_the_learned_potential": {"cubic_cell_side_angstrom": 14.095, "positions_angstrom": {"Ge": [[5.516, 3.499, 2.504], [6.556, 8.784, 10.727], [0.616, 0.411, 6.398], [1.181, 7.718, 6.724], [10.938, 4.237, 3.117], [7.581, 4.076, 4.538], [1.853, 7.214, 1.313], [2.415, 2.555, 12.187], [8.812, 10.267, 7.968], [3.27, 4.832, 0.524], [8.025, 2.236, 7.575], [11.992, 4.487, 11.248], [13.057, 2.436, 3.963], [10.829, 12.539, 9.799], [5.869, 10.827, 12.674], [9.543, 3.725, 12.655], [1.925, 0.765, 9.605], [8.486, 1.371, 10.335], [4.517, 0.375, 3.319], [13.986, 9.387, 1.348], [4.558, 7.994, 6.815], [4.268, 13.705, 11.749], [13.41, 5.993, 8.693], [8.809, 10.702, 4.51], [4.035, 12.367, 0.757], [12.174, 11.121, 12.793], [9.546, 13.306, 6.606], [10.828, 10.27, 1.497]], "S": [[6.035, 9.095, 4.061], [5.2, 10.478, 0.669], [11.04, 2.015, 3.072], [4.65, 9.913, 11.06], [13.255, 2.073, 6.161], [9.593, 9.329, 6.094], [8.943, 9.743, 2.507], [2.793, 2.785, 8.996], [13.375, 13.598, 3.464], [0.439, 1.112, 2.914], [9.669, 2.695, 9.011], [13.269, 7.759, 5.726], [10.673, 5.322, 1.189], [7.877, 12.26, 7.652], [0.915, 1.054, 11.565], [7.361, 8.708, 8.625], [3.55, 13.318, 9.693], [7.801, 2.432, 12.175], [9.592, 5.005, 4.746], [3.02, 6.765, 13.542], [2.886, 7.786, 5.34], [0.08, 12.716, 5.163], [1.702, 3.318, 0.029], [4.488, 1.747, 12.269], [2.236, 12.554, 2.035], [11.52, 2.68, 12.449], [4.375, 6.225, 8.267], [9.409, 13.592, 11.153], [5.507, 13.94, 1.413], [2.861, 12.545, 12.978], [10.018, 5.516, 11.398], [13.669, 5.726, 12.024], [1.327, 9.386, 8.276], [12.708, 12.388, 11.04], [6.314, 12.97, 12.192], [1.207, 5.69, 7.623], [0.356, 13.772, 8.468], [5.361, 4.113, 0.366], [12.619, 3.993, 9.161], [6.158, 6.579, 11.068], [10.98, 8.5, 0.093], [2.315, 4.066, 10.552], [6.173, 5.839, 9.163], [6.567, 10.972, 4.677], [13.051, 4.648, 3.71], [5.941, 5.327, 3.7], [12.574, 10.16, 2.884], [4.447, 10.114, 7.647], [10.048, 12.534, 4.559], [8.903, 4.469, 0.571], [10.464, 10.365, 9.442], [6.723, 1.098, 8.981], [2.008, 9.281, 2.102], [3.115, 12.816, 3.867], [12.198, 7.468, 7.463], [7.756, 9.688, 12.361], [13.754, 7.203, 0.997], [2.622, 5.527, 2.553], [4.114, 13.851, 6.457], [3.659, 2.439, 3.142], [7.354, 2.349, 3.097], [2.713, 1.318, 6.337], [10.87, 12.107, 0.241], [11.359, 13.539, 7.882], [11.02, 9.269, 12.291], [6.807, 3.82, 6.628], [2.528, 10.642, 7.203], [6.433, 7.813, 5.604], [8.923, 1.185, 5.851], [0.102, 10.645, 13.601], [13.417, 7.186, 10.599], [5.645, 0.406, 5.286]]}}, "structure_relaxed_by_dft": {"cubic_cell_side_angstrom": 14.204, "positions_angstrom": {"Ge": [[5.532, 3.441, 2.666], [6.552, 9.016, 10.665], [0.601, 0.384, 6.566], [1.211, 7.838, 6.706], [11.027, 4.148, 3.187], [7.644, 4.005, 4.679], [1.941, 7.205, 1.38], [2.346, 2.642, 12.312], [8.905, 10.309, 7.981], [3.327, 4.789, 0.626], [8.183, 2.159, 7.723], [11.898, 4.73, 11.213], [13.205, 2.403, 4.06], [10.94, 12.493, 9.874], [5.93, 11.103, 12.615], [9.607, 3.704, 12.75], [1.867, 0.845, 9.738], [8.622, 1.213, 10.483], [4.538, 0.329, 3.431], [14.154, 9.364, 1.309], [4.632, 8.085, 6.734], [4.282, 14.005, 11.83], [13.453, 6.193, 8.649], [8.932, 10.802, 4.534], [4.105, 12.545, 0.734], [12.302, 11.07, 12.866], [9.69, 13.355, 6.676], [10.986, 10.295, 1.507]], "S": [[6.12, 9.296, 4.018], [5.275, 10.656, 0.494], [11.186, 1.924, 3.173], [4.714, 10.285, 10.94], [13.402, 2.082, 6.274], [9.683, 9.378, 6.097], [9.089, 9.808, 2.541], [2.581, 2.911, 9.117], [13.534, 13.657, 3.585], [0.462, 1.054, 2.997], [9.856, 2.504, 9.175], [13.443, 7.878, 5.636], [10.713, 5.259, 1.268], [7.999, 12.32, 7.7], [0.89, 1.063, 11.726], [7.386, 8.798, 8.592], [3.584, 13.597, 9.768], [7.984, 2.219, 12.38], [9.681, 4.895, 4.842], [3.112, 6.714, 13.725], [2.928, 7.829, 5.301], [0.126, 12.802, 5.315], [1.707, 3.33, 0.107], [4.471, 1.964, 12.261], [2.31, 12.622, 2.047], [11.678, 2.9, 12.488], [4.421, 6.31, 8.163], [9.531, 13.519, 11.267], [5.571, 14.066, 1.505], [2.886, 12.864, 13.102], [9.795, 5.491, 11.403], [13.419, 6.141, 12.024], [1.321, 9.531, 8.208], [12.839, 12.313, 11.09], [6.34, 13.289, 12.285], [1.193, 5.824, 7.684], [0.324, 13.868, 8.641], [5.427, 4.061, 0.522], [12.55, 4.229, 9.13], [5.951, 6.866, 11.07], [11.165, 8.497, 0.133], [2.083, 4.163, 10.696], [6.135, 5.987, 9.236], [6.707, 11.137, 4.72], [13.122, 4.63, 3.822], [5.963, 5.252, 3.885], [12.765, 10.176, 2.86], [4.484, 10.173, 7.619], [10.22, 12.61, 4.619], [8.97, 4.406, 0.593], [10.546, 10.328, 9.48], [6.853, 1.013, 9.109], [2.081, 9.315, 2.067], [3.146, 12.845, 3.902], [12.366, 7.734, 7.382], [7.802, 9.94, 12.266], [13.94, 7.156, 1.078], [2.683, 5.513, 2.649], [4.079, 13.874, 6.542], [3.649, 2.395, 3.262], [7.379, 2.283, 3.231], [2.704, 1.264, 6.542], [11.059, 12.117, 0.232], [11.489, 13.545, 7.98], [11.083, 9.244, 12.432], [6.98, 3.793, 6.819], [2.576, 10.718, 7.107], [6.497, 7.934, 5.492], [9.025, 1.13, 5.953], [0.141, 10.545, 13.617], [13.293, 7.487, 10.474], [5.624, 0.382, 5.422]]}}, "run_times": ["melt and quench on a learned NEP in LAMMPS, and an anneal on PET-MAD-S 1.6, 6 runs (100 atoms): 797 to 855 s each on 4 vCPUs (Intel Xeon).", "r²SCAN+rVV10 relaxation in VASP, 6 runs (100 atoms): 388 to 2,628 s each on 16 vCPUs (AMD EPYC, Intel Xeon).", "r²SCAN response to a field in VASP, 4 runs (100 atoms): 1,295 to 2,359 s each on 16 vCPUs (AMD EPYC, Intel Xeon).", "r²SCAN+rVV10 force constants in VASP, 4 runs (100 atoms): 605 to 999 s each on 16 vCPUs (AMD EPYC, Intel Xeon).", "r²SCAN+rVV10 elastic constants in VASP, 6 runs (100 atoms): 719 to 1,382 s each on 16 vCPUs (AMD EPYC, Intel Xeon).", "HSE06 levels in VASP, 4 runs (100 atoms): 174 to 309 s each on 16 vCPUs (AMD EPYC, Intel Xeon).", "r²SCAN optical spectrum in VASP, 4 runs (100 atoms): 606 to 747 s each on 16 vCPUs (AMD EPYC)."]}